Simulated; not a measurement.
{"film": "Mo", "face": "Mo(110)", "precursor": "MoOCl3", "co_reactants": ["HI", "H2"], "about": "A calculated cycle of thermal atomic layer deposition (ALD), in growth on one face of the film itself, so it says nothing of nucleation on another material. Its values are calculated, and use a measurement only where they say so. The precursor and the process may never have been tried, and volatility wasn't calculated. * marks an adsorbed species, (g) a gas and (s) a solid. Formulas show which atoms are joined, and no multiple bonds.", "caveat": "In rev-vdW-DF2's tests of this slab with Cl, CO and an adatom, a finer k-mesh than the energies' moved an energy of adsorption by up to 0.03 eV (1.5%), a wider cell (where the site was the same) by 0.02 eV (0.8%), and more held layers by 0.02 eV (0.9%), where the percentages are of those energies' mean size.", "series": ["Thermal ALD on Mo(110) with HI and then H2, in which the metal's precursor changes", "Thermal ALD on Mo(110) from MoOCl3, in which the co-reactant changes", "Thermal ALD from MoOCl3 and HI and then H2, in which the film or its face changes"], "conditions": "MoOCl3 at 10 Pa for 2 s, then HI at 100 Pa for 10 s, then H2 at 100 Pa for 10 s, each followed by 5 s in vacuum. Single MoOCl3 units are in equilibrium with larger molecules, which are taken to land as such units with no barrier.", "method": {"slab": "The slab was cut from the crystal at rev-vdW-DF2's lattice (a = 3.149 Å), and is 6.7 Å thick, with its lowest 50% of atoms held.", "dft": "Plane-wave PAW DFT in our DFT code. Each adsorbed fragment and each step was calculated alone on a slab about 11 to 14 Å wide. Learned potentials proposed poses and paths, and rev-vdW-DF2 gave the structures and the adsorbates' harmonic vibrations. r²SCAN+rVV10, optB88-vdW and RPBE are single points on those. optB88-vdW is close kin to rev-vdW-DF2, so their agreement shows little. RPBE has no dispersion, and can leave a molecule unbound on those structures, which acts as a false barrier to its landing, so its kinetics means little for bulky precursors.", "network": "The steps were listed by rule: the loss of each ligand, the scissions of small fragments, chosen transfers of H and of ligands, and the ways to volatile products. A step outside that list may be faster. A metal complex or silane that any of our cycles doses is taken only in the pose in which it lands, even where a step makes it on the face. Some have a form that is lower by 0.2 to about 2 eV, so such a step can be far too slow.", "rates": "Harmonic transition-state theory, on the adsorbates' own modes less a saddle's lowest, with those under 50 cm⁻¹ raised to that, and ideal gases with their full entropy. There's no tunnelling, and equivalent paths count once. Diffusion and a molecule's landing in its adsorbed state are assumed to have no barrier. An atom joins or leaves a solid, with no barrier, as a bare adatom. On a flat face a lone one usually lies well above the solid, so the last ligand may leave more easily at a real step or island. A metal atom can also do so with one of the face's O, as at a kink, and in a further run with one halogen. Either can give etching, which may or may not be real. Where DFT's layers of a compound film's own elements, or of Al or Zn, gather into islands, atoms also pass straight between those and the solids, which can speed etching as well as growth, though a step's values are a lone adatom's. Other atoms first have to leave theirs.", "simulation": "Our own mean-field rate equations, with 15 sites a nm² and nothing fitted to measurements, ran from the clean face for up to 100 cycles. Residues can go on building up for thousands, so even a growth that isn't marked as still changing may later fall, or stop. By-products never return, one with a metal, Si or B but no C or H leaves no faster than its vapour pressure in that functional allows (where it isn't also a reactant, and the calculated solids and 100 Pa of O2 can make it up; RPBE's is often many powers of ten above the others', and can give false etching), and the face keeps its structure. In a cycle, residues stay on top and block the face, and a solid that their chemical potentials favour is only noted. The precursor was also run by itself, on the steps that all its cycles on this face share, and once more with its metal's carbides, nitrides, oxides and phosphides free to grow and one atomic layer of the film within reach. Any carbon of its own can also become graphite, with no barrier, in a third such run, and in no other. In those three its own O, and its N except on a nitride, are crowded as its other fragments are. No other solid has a surface of its own, so the model can miss the growth of an oxide that ends a real window. The cycles ended sooner only where they repeated exactly, or were very slow to integrate. Any others are marked as still changing if their deposit varied by over 5% plus 0.005 atoms a nm² in the last 30, unless they swing. A swing's mean can depend on the time steps. Bare foreign adatoms that are under 1e-20 a site name no solid, unless the face also holds islands of them, or bare carbon chains. A gas whose solids weren't calculated is assumed to have another halide's vapour pressure: MoOI4 takes MoOBr4's. In rev-vdW-DF2 at 300 °C, 37 pairs of one metal's like chlorides, bromides and iodides, of which at least one was under 100 Pa, differed by a mean 0.8 powers of ten (6% of the free energy of vaporisation), and Mo's and Rh's fluorides by up to 4.", "crowding": "A fragment's binding weakens as in DFT's layers of it, or of one with the same two or more atoms other than H, and steeply beyond the densest, which a small cell can make too sharp for a large ligand. Any other, and NH3, is raised by the layer's spreading pressure times its van der Waals footprint, and if it's volatile by at most its binding. Any attraction in DFT's layers is left out, unless single atoms gather into islands. A gas with a calculated vapour pressure counts as volatile above 1e-4 Pa, a sharp switch that can itself start or stop the growth. Only this cycle's own layers lend their curves, so another cycle on this face may crowd the same fragment differently. A molecule that may lie on top of the layer takes almost no room, so one that evaporates slowly can pile up past a layer. A metal complex's saddle is raised as its reactants are, and any other by the mean of its two sides. There are no hydrogen bonds between unlike species, so NH3 and H2O are hindered too much. In 5678 of our rev-vdW-DF2 calculations of a fragment or a saddle in a layer of another, made after this rule was chosen, the mean rise was 0.52 eV, and 0.80 eV by this rule, whose mean error was 0.50 eV (77% of the rises' mean size). 40% of those layers were of O, CO, Cl or F, and 75% on pure metals. A full layer can jam, since a step's products need their whole size in it, which can give a false lack of growth. Growth can be very sensitive to those sizes: making one residue 7% smaller cut one cycle's a hundredfold, and giving fragments that differ only in H their own sizes, in place of one, moved some onsets by over 200 K, in several functionals alike. The model also assumes that H crowds only H, that bare metal atoms crowd only each other, that a co-reactant's own O, N, halogen, Si, B, Al or Zn species crowd only each other (but for O beside a halide or oxide precursor), and that all the rest crowd each other. In DFT's layers those groups do crowd each other. The assumption stands in for a real layer's defects and for reactions on top of it, so the groups' amounts can add up to more than a real face holds. One further run has a single group."}, "checks_against_measurements": ["This model missed our pass mark against published processes (70% of each outcome right, and temperatures within 50 K, better than guessing their median and 75% in order). So did an earlier version, whose cases guided its changes. It ran at its own doses, on flat faces, and is fitted to no case, but wasn't built blind to any. Growth counted, self-limited or not, at any temperature that the paper tried, unless one foreign solid stayed favoured. The figures are rev-vdW-DF2's. Its new cases are too few for a pass. Of 6 processes that grew the metal, it grew it in 3, but all of those are just old cases with one more dose. In 6 that grew an oxide or a nitride, it grew no metal, but nothing else either. For 7 precursors, its temperatures of decomposition were a mean 219 K from the published ones (42% of the absolute temperature; +162 K with its sign), or 120 K (23%; +40 K) if their carbon can become graphite, against 85 K for guessing their median. Many of the published ones are only upper bounds, and one is disputed. On the old cases, which are no test of the changes, it grew the metal in 19 of the 24 that did (RPBE in 4, and rev-vdW-DF2 in 2 if every adsorbate crowds every other), and wrongly in 3 of the 11 that didn't. It was off by 78 K (16%; +58 K) in 18 lowest reported temperatures of growth, against 47 K for guessing, and by 267 K (50%; +255 K) in 8 of decomposition, or 126 K (24%; +37 K) with graphite, against 86 K. Temperatures outside 50 to 650 °C count as those ends, and without graphite 9 of the 15 precursors didn't decompose below 650 °C. Most of the processes that grew the metal burn the ligands of Ru, Rh or Ir, and none confirms the model's growth from a chloride, or of a silicide or an aluminide.", "Against the tabulated enthalpies of 26 whole reactions of 12 precursors (halides, carbonyls and RuO₄), for each molecule of precursor, the mean absolute error was 1.57 eV (47% of the mean size) in rev-vdW-DF2, 1.59 (47%) in r²SCAN+rVV10, 1.94 (57%) in optB88-vdW and 1.76 (52%) in RPBE. Every one was too far uphill in every method, so the methods' spread doesn't show this error. VASP repeated three of them in all but RPBE, and was a further 0.05 to 0.36 eV uphill (2% to 13% of the error). In rev-vdW-DF2, 93 differences between them of over 0.3 eV (5.1 on average) were 15% off, and 95% had the right sign. So rev-vdW-DF2 missed our pass mark (0.5 eV and 15%). For 3 that burn two precursors' ligands, the mean absolute error was 5.53 eV (8.9% of the mean size) in rev-vdW-DF2, 4.46 (7.1%) in r²SCAN+rVV10, 5.67 (9.1%) in optB88-vdW and 4.88 (7.8%) in RPBE. So rev-vdW-DF2 missed our pass mark (the same).", "Against 15 barriers of small molecules on Ru, Rh, Ir and NiAl, derived from measurements (three are those of functionals that match molecular beams, one of them RPBE), the mean absolute error was 0.41 eV (46% of the mean size) in rev-vdW-DF2, 0.50 (55%) in r²SCAN+rVV10, 0.35 (39%) in optB88-vdW and 0.16 (18%) in RPBE. On average rev-vdW-DF2 put the 7 from the gas 0.56 eV (77%) too low, the 5 splittings on the surface 0.29 eV (31%) too low and the 3 recombinations 0.28 eV (22%) too high. In rev-vdW-DF2, 29 differences between them of over 0.2 eV (0.87 on average) were 58% off, and 86% had the right sign. So rev-vdW-DF2 missed our pass mark (0.2 eV and 25%, with differences under 50% off and 85% right in sign). RPBE met it. Trends between faces are barely tested. No measured case had a halogen, a precursor or a large ligand, or was on Mo or a silicide.", "Against 9 binding energies of H, O and small molecules on Ru, Rh and Ir, derived from measurements, the mean absolute error was 0.33 eV (29% of the mean size) in rev-vdW-DF2, 0.49 (43%) in r²SCAN+rVV10, 0.33 (29%) in optB88-vdW and 0.29 (25%) in RPBE. In rev-vdW-DF2, all of them were too strong. RPBE's error is mostly that of NH₃ and two alkanes, which it binds too weakly or not at all. In rev-vdW-DF2, 7 differences between them of over 0.2 eV (0.61 on average) were 25% off, and 100% had the right sign. So rev-vdW-DF2 missed our pass mark (0.2 eV and 25%, with differences under 50% off and 85% right in sign). Trends between faces are barely tested. No measured case had a halogen, a precursor or a large ligand, or was on Mo or a compound."], "this_network": {"fragments": 38, "steps": {"with a saddle": 45, "with no saddle on their lowest proposed path": 3, "with an estimated top": 3, "dropped, since a fragment of theirs falls apart by itself": 8, "left out for want of a value": 1}, "layers": 5, "left_out": ["MoCl* + H* → Mo* + HCl*"]}, "how_steps_are_given": "Each functional's list is the reaction energy and the barrier (electronic, in eV), and log10 of the rate constant per second at 200, 300 and 400 °C. All are for the bare face, and count from reactants that lie apart, so crowding changes them. A rate is the constant times each reactant's coverage, and a landing's is for one site at its dose's pressure. The bonds and the prefactor are rev-vdW-DF2's, and the prefactor goes with the electronic barrier at 300 °C. The lists of fastest steps rank only scissions, chosen transfers and desorption, and not additions or most other reverse steps, which may be faster.", "cycle": {"simulation": "rev-vdW-DF2's at 300 °C", "outcome": "self-limited growth", "its last cycle's balance for each Mo atom, to two figures, without traces but with side reactions, which an endless supply of gas can make huge": "53000 MoOCl3(g) + 12 HI(g) → Mo(s) + 0.78 MoOCl4(g) + 26000 MoCl4(g) + 26000 MoO2Cl2(g) + 4.2 H2(g) + 5.8 I2(g) + 3.2 HCl(g)", "doubt": "For its gases to leave at 300 °C, the model's crowding has to weaken their binding: MoO2Cl2's by at least 2.8 eV, MoCl4's by at least 3.5 eV, I2's by at least 3.3 eV and MoOCl4's by at least 3.9 eV. On a real face they may stay, or react in another way.", "route": "One closed route along that cycle's net flows, for one unit of Mo. Others run beside it, so its net reaction needn't be the balance. On balance this route takes up no H2.", "net": {"reaction": "2 MoOCl3(g) + 4 HI(g) → Mo(s) + MoO2Cl2(g) + 2 I2(g) + 4 HCl(g)", "electronic energy, and free energy at 200, 300 and 400 °C with each gas at 1 bar, in eV": {"rev-vdW-DF2": [0.37, 0.26, 0.21, 0.18], "r²SCAN+rVV10": [0.82, 0.7, 0.66, 0.62], "optB88-vdW": [0.58, 0.47, 0.42, 0.38], "RPBE": [0.69, 0.58, 0.53, 0.49]}, "agreement": "The functionals agree on the sign at 300 °C, where they differ by up to 0.45 eV, or 99% of its mean size.", "by_other_methods": {"about": "Enthalpy at 298 K, partly from measurement. The gases and the solid's free atoms are in each method, in Gaussians, with rev-vdW-DF2's vibrations. The atoms condense by their elements' measured enthalpies of sublimation (CRC Handbook, 2000), and a compound forms from its elements in rev-vdW-DF2. It has no spin–orbit coupling, whose lowering of a heavy atom would put deposition further downhill. No rate or simulation uses it. Against the tabulated enthalpies of 12 reductions of gaseous halides and oxides by H₂, the mean absolute error was 0.46 eV (20% of the mean size) in ωB97M-V, 0.55 (23%) in ωB97M(2) and 0.35 (15%) in CCSD(T). So ωB97M-V missed our pass mark (0.5 eV and 15%). On the 26 reactions by which the slabs' methods were checked, the mean absolute error was 0.72 eV (21% of the mean size) in ωB97M-V, 0.85 (25%) in ωB97M(2) and 0.32 (9.4%) in CCSD(T). On the 3 that burn ligands, the mean absolute error was 1.68 eV (2.7% of the mean size) in ωB97M-V, 1.68 (2.7%) in ωB97M(2) and 0.32 (2.1%) in CCSD(T) (on the 1 that gave a value). No scored case had Rh or Ir.", "enthalpy_at_25_°C_eV": {"CCSD(T)": -0.32, "ωB97M-V": -0.23, "ωB97M(2)": -0.02}}}, "doses": [{"dose": "MoOCl3", "sum": "2 MoOCl3(g) → Mo(s) + MoO2Cl2(g) + 4 Cl*", "steps": [{"step": "MoOCl3(g) → MoOCl3*", "times": "2", "rev-vdW-DF2": [-5.36, 0.0, 3.7, 3.7, 3.7], "r²SCAN+rVV10": [-5.81, 0.0, 3.7, 3.7, 3.7], "optB88-vdW": [-5.28, 0.0, 3.7, 3.7, 3.7], "RPBE": [-3.18, 0.0, 3.7, 3.7, 3.7]}, {"step": "MoOCl3* → MoOCl2* + Cl*, with no saddle by assumption", "times": "2", "note": "Many starts of MoOCl3* fell apart as they relaxed on the learned potential PET-MAD, so the simulation lets it split and rejoin with no saddle, beside any path that has one. DFT didn't test that.", "reaction_energy_eV": {"rev-vdW-DF2": -0.36, "r²SCAN+rVV10": -0.29, "optB88-vdW": -0.4, "RPBE": -0.56}}, {"step": "MoOCl2* → MoOCl* + Cl*", "rev-vdW-DF2": [-0.69, 0.12, 11.1, 11.4, 11.5], "r²SCAN+rVV10": [-0.73, 0.07, 11.7, 11.8, 11.9], "optB88-vdW": [-0.66, 0.14, 11.0, 11.3, 11.4], "RPBE": [-0.65, 0.0, 12.5, 12.5, 12.5], "bonds_at_the_saddle": "Mo–Cl 2.69 Å", "log10_prefactor": 12.5}, {"step": "MoO2Cl2* → MoO2Cl2(g)", "rev-vdW-DF2": [4.99, 4.99, -34.5, -25.3, -18.9], "r²SCAN+rVV10": [5.57, 5.57, -40.6, -30.4, -23.3], "optB88-vdW": [4.94, 4.94, -33.9, -24.9, -18.6], "RPBE": [2.88, 2.88, -12.0, -6.7, -3.1], "log10_prefactor": 18.6}, {"step": "MoO2Cl* → MoO2* + Cl*", "rev-vdW-DF2": [-0.5, 0.22, 10.1, 10.5, 10.8], "r²SCAN+rVV10": [-0.49, 0.26, 9.7, 10.2, 10.5], "optB88-vdW": [-0.46, 0.21, 10.2, 10.6, 10.9], "RPBE": [-0.39, 0.13, 11.0, 11.3, 11.5], "bonds_at_the_saddle": "Mo–Cl 2.37 Å", "log10_prefactor": 12.5}, {"step": "MoO2I* → MoOI* + O*", "rev-vdW-DF2": [-0.4, 0.28, 9.7, 10.2, 10.6], "r²SCAN+rVV10": [-0.45, 0.3, 9.5, 10.1, 10.5], "optB88-vdW": [-0.42, 0.26, 9.9, 10.4, 10.7], "RPBE": [-0.5, 0.19, 10.7, 11.0, 11.3], "bonds_at_the_saddle": "Mo–O 3.05 Å", "log10_prefactor": 12.7}, {"step": "MoOI* → MoI* + O*", "rev-vdW-DF2": [-0.11, 0.39, 8.4, 9.1, 9.6], "r²SCAN+rVV10": [-0.08, 0.4, 8.3, 9.0, 9.6], "optB88-vdW": [-0.13, 0.38, 8.5, 9.2, 9.7], "RPBE": [-0.17, 0.35, 8.8, 9.4, 9.9], "bonds_at_the_saddle": "Mo–O 2.80 Å", "log10_prefactor": 12.5}, {"step": "MoOCl2* + O* → MoO2Cl2*", "note": "In DFT further bonds parted beyond its top.", "rev-vdW-DF2": [0.33, 0.62, 5.9, 7.1, 7.9], "r²SCAN+rVV10": [0.31, 0.66, 5.4, 6.7, 7.5], "optB88-vdW": [0.39, 0.61, 6.0, 7.1, 7.9], "RPBE": [0.53, 0.61, 6.0, 7.1, 7.9], "bonds_at_the_saddle": "Mo–O 2.79 Å", "log10_prefactor": 12.5}, {"step": "MoOCl* + O* → MoO2Cl*", "rev-vdW-DF2": [0.64, 1.01, 2.5, 4.3, 5.6], "r²SCAN+rVV10": [0.62, 1.03, 2.2, 4.2, 5.5], "optB88-vdW": [0.64, 1.01, 2.5, 4.4, 5.7], "RPBE": [0.7, 1.02, 2.3, 4.2, 5.6], "bonds_at_the_saddle": "Mo–O 3.00 Å", "log10_prefactor": 13.2}, {"step": "MoI* → Mo* + I*", "rev-vdW-DF2": [-0.11, 0.15, 10.5, 10.8, 11.0], "r²SCAN+rVV10": [-0.11, 0.18, 10.3, 10.6, 10.8], "optB88-vdW": [-0.12, 0.13, 10.8, 11.1, 11.2], "RPBE": [-0.15, 0.11, 11.0, 11.2, 11.3], "bonds_at_the_saddle": "Mo–I 4.18 Å", "log10_prefactor": 12.2}, {"step": "MoO2* + I* → MoO2I*", "rev-vdW-DF2": [0.18, 0.28, 9.3, 9.8, 10.2], "r²SCAN+rVV10": [0.19, 0.31, 8.9, 9.5, 9.9], "optB88-vdW": [0.18, 0.26, 9.5, 10.0, 10.3], "RPBE": [0.21, 0.28, 9.3, 9.8, 10.2], "bonds_at_the_saddle": "Mo–I 4.12 Å", "log10_prefactor": 12.3}, {"step": "Mo* → Mo(s)", "reaction_energy_eV": {"rev-vdW-DF2": -1.12, "r²SCAN+rVV10": -1.18, "optB88-vdW": -1.03, "RPBE": -0.99}}]}, {"dose": "HI", "sum": "4 HI(g) + 4 Cl* → 2 I2(g) + 4 HCl(g)", "steps": [{"step": "HI(g) → HI*", "times": "4", "rev-vdW-DF2": [-0.91, 0.0, 4.9, 4.8, 4.8], "r²SCAN+rVV10": [-1.01, 0.0, 4.9, 4.8, 4.8], "optB88-vdW": [-0.89, 0.0, 4.9, 4.8, 4.8], "RPBE": [-0.32, 0.0, 4.9, 4.8, 4.8]}, {"step": "Cl* + HI* → HCl* + I*", "times": "4", "rev-vdW-DF2": [0.04, 0.21, 10.9, 11.2, 11.4], "r²SCAN+rVV10": [0.02, 0.22, 10.8, 11.2, 11.4], "optB88-vdW": [0.03, 0.22, 10.8, 11.1, 11.4], "RPBE": [-0.1, 0.24, 10.6, 11.0, 11.3], "bonds_at_the_saddle": "I–H 1.87 Å, H–Cl 1.70 Å", "log10_prefactor": 13.1}, {"step": "HCl* → HCl(g)", "times": "4", "rev-vdW-DF2": [0.36, 0.36, 10.5, 11.1, 11.4], "r²SCAN+rVV10": [0.43, 0.43, 9.8, 10.4, 10.9], "optB88-vdW": [0.37, 0.37, 10.4, 11.0, 11.3], "RPBE": [-0.06, 0.0, 13.0, 13.1, 13.1], "log10_prefactor": 14.2}, {"step": "2 I* → I2(g)", "times": "2", "note": "No minimum was found for I2*, whose pieces stand for it.", "rev-vdW-DF2": [5.32, 5.32, -40.1, -30.4, -23.6], "r²SCAN+rVV10": [5.81, 5.81, -45.2, -34.6, -27.2], "optB88-vdW": [5.26, 5.26, -39.4, -29.8, -23.1], "RPBE": [4.28, 4.28, -29.0, -21.2, -15.8], "log10_prefactor": 16.4}]}]}, "competing_reactions": {"fastest_steps_of_each_reactant_and_ligand": {"MoOCl3*": [{"step": "MoOCl3* → MoOCl2* + Cl*, with no saddle by assumption", "values": "as above"}, {"step": "MoOCl3* → MoOCl2* + Cl*", "rev-vdW-DF2": [-0.36, 0.2, 10.3, 10.6, 10.9], "r²SCAN+rVV10": [-0.29, 0.24, 9.9, 10.3, 10.6], "optB88-vdW": [-0.4, 0.18, 10.5, 10.9, 11.1], "RPBE": [-0.56, 0.17, 10.6, 10.9, 11.1], "bonds_at_the_saddle": "Mo–Cl 3.12 Å", "log10_prefactor": 12.4}, {"step": "MoOCl3* → MoCl3* + O*", "note": "In DFT further bonds parted beyond its top.", "rev-vdW-DF2": [0.12, 0.57, 6.6, 7.6, 8.4], "r²SCAN+rVV10": [0.18, 0.62, 6.0, 7.2, 8.0], "optB88-vdW": [0.08, 0.53, 7.0, 8.0, 8.7], "RPBE": [-0.21, 0.46, 7.8, 8.6, 9.2], "bonds_at_the_saddle": "Mo–O 2.72 Å", "log10_prefactor": 12.6}, {"step": "MoOCl3* → MoOCl3(g)", "rev-vdW-DF2": [5.36, 5.36, -37.1, -27.3, -20.4], "r²SCAN+rVV10": [5.81, 5.81, -41.9, -31.3, -23.8], "optB88-vdW": [5.28, 5.28, -36.2, -26.6, -19.8], "RPBE": [3.18, 3.18, -13.8, -8.1, -4.1], "log10_prefactor": 19.8}], "HI*": [{"step": "HI* → H* + I*", "rev-vdW-DF2": [-2.44, 0.02, 12.4, 12.4, 12.4], "r²SCAN+rVV10": [-2.66, 0.01, 12.4, 12.4, 12.4], "optB88-vdW": [-2.44, 0.03, 12.3, 12.3, 12.3], "RPBE": [-2.37, 0.04, 12.1, 12.1, 12.2], "bonds_at_the_saddle": "I–H 1.74 Å", "log10_prefactor": 12.5}, {"step": "HI* + O* → OH* + I*", "rev-vdW-DF2": [-1.33, 0.1, 11.8, 11.9, 12.1], "r²SCAN+rVV10": [-1.49, 0.1, 11.8, 12.0, 12.1], "optB88-vdW": [-1.32, 0.12, 11.6, 11.8, 11.9], "RPBE": [-1.26, 0.18, 10.9, 11.2, 11.4], "bonds_at_the_saddle": "I–H 1.75 Å, H–O 1.74 Å", "log10_prefactor": 12.8}, {"step": "Cl* + HI* → HCl* + I*", "values": "as above"}, {"step": "HI* → HI(g)", "rev-vdW-DF2": [0.91, 0.91, 5.8, 7.4, 8.5], "r²SCAN+rVV10": [1.01, 1.01, 4.8, 6.6, 7.8], "optB88-vdW": [0.89, 0.89, 6.1, 7.6, 8.7], "RPBE": [0.32, 0.32, 12.2, 12.6, 12.9], "log10_prefactor": 15.4}], "H2*": [{"step": "H2* → 2 H*", "rev-vdW-DF2": [-1.01, 0.07, 12.9, 12.9, 13.0], "r²SCAN+rVV10": [-1.13, 0.05, 13.0, 13.1, 13.1], "optB88-vdW": [-0.99, 0.09, 12.7, 12.8, 12.8], "RPBE": [-0.95, 0.07, 12.9, 12.9, 12.9], "bonds_at_the_saddle": "H–H 1.02 Å", "log10_prefactor": 13.5}, {"step": "H2* → H2(g)", "rev-vdW-DF2": [0.4, 0.4, 10.5, 11.1, 11.6], "r²SCAN+rVV10": [0.49, 0.49, 9.5, 10.3, 10.9], "optB88-vdW": [0.35, 0.35, 11.0, 11.6, 11.9], "RPBE": [0.21, 0.21, 12.6, 12.8, 13.0], "log10_prefactor": 14.7}]}, "the_precursor_alone": {"about": "One dose and purge of the precursor on the clean face at 400 °C, in rev-vdW-DF2's simulation.", "gases_given_off_less_taken_up_per_nm2": {"MoOCl3(g)": -42000, "MoCl4(g)": 21000, "MoO2Cl2(g)": 21000, "MoOCl4(g)": 1.0, "MoOCl2(g)": 0.3, "MoCl3(g)": 0.089}, "left_on_each_nm2": {"O*": 8.6, "Cl*": 4.0}, "doubt": "For its gases to leave at 400 °C, the model's crowding has to weaken their binding: MoCl4's by at least 3.1 eV, MoO2Cl2's by at least 2.4 eV, MoOCl4's by at least 3.6 eV and MoOCl2's by at least 2.4 eV. On a real face they may stay, or react in another way.", "one_of_its_routes": "MoOCl3(g) → 1/2 MoCl4(g) + 1/2 MoO2Cl2(g)", "steps": [{"step": "MoOCl3(g) → MoOCl3*", "values": "as above"}, {"step": "MoOCl3* → MoOCl2* + Cl*, with no saddle by assumption", "times": "1/2", "values": "as above"}, {"step": "MoOCl3* + Cl* → MoOCl4*", "times": "1/2", "rev-vdW-DF2": [1.06, 1.06, 1.4, 3.3, 4.7], "r²SCAN+rVV10": [1.11, 1.11, 0.9, 3.0, 4.4], "optB88-vdW": [1.06, 1.06, 1.3, 3.3, 4.7], "RPBE": [0.89, 0.89, 3.2, 4.9, 6.0], "bonds_at_the_saddle": "Mo–Cl 2.58 Å", "log10_prefactor": 12.7}, {"step": "MoOCl4* → MoCl4* + O*", "times": "1/2", "note": "In DFT further bonds parted beyond its top.", "rev-vdW-DF2": [-1.16, 0.16, 10.8, 11.0, 11.2], "r²SCAN+rVV10": [-1.18, 0.18, 10.5, 10.8, 11.0], "optB88-vdW": [-1.22, 0.12, 11.1, 11.4, 11.5], "RPBE": [-1.12, 0.12, 11.1, 11.3, 11.5], "bonds_at_the_saddle": "Mo–O 2.56 Å", "log10_prefactor": 12.4}, {"step": "MoCl4* → MoCl4(g)", "times": "1/2", "rev-vdW-DF2": [5.74, 5.74, -42.1, -31.6, -24.3], "r²SCAN+rVV10": [5.91, 5.91, -43.9, -33.1, -25.5], "optB88-vdW": [5.64, 5.64, -41.0, -30.7, -23.5], "RPBE": [3.59, 3.59, -19.2, -12.7, -8.2], "log10_prefactor": 18.9}, {"step": "MoOCl2* + O* → MoO2Cl2*", "times": "1/2", "values": "as above"}, {"step": "MoO2Cl2* → MoO2Cl2(g)", "times": "1/2", "values": "as above"}]}, "by_thermodynamics": {"about": "Each reactant's most favourable overall reaction by itself or with the film, whatever its rate, among the calculated solids and this network's gases, by rev-vdW-DF2's free energy at 300 °C.", "MoOCl3": {"reaction": "Mo(s) + MoOCl3(g) → 3/2 MoCl2(s) + 1/2 MoO2(s)", "electronic energy, and free energy at 200, 300 and 400 °C with each gas at 1 bar, in eV": {"rev-vdW-DF2": [-2.56, -1.25, -0.99, -0.74], "r²SCAN+rVV10": [-2.8, -1.49, -1.23, -0.97], "optB88-vdW": [-2.76, -1.45, -1.2, -0.94], "RPBE": [-0.93, 0.38, 0.64, 0.9]}, "agreement": "The functionals disagree on the sign at 300 °C, where they differ by up to 1.87 eV, or 184% of its mean size."}, "HI": {"reaction": "1/2 Mo(s) + HI(g) → 1/2 MoI2(s) + 1/2 H2(g)", "electronic energy, and free energy at 200, 300 and 400 °C with each gas at 1 bar, in eV": {"rev-vdW-DF2": [-0.92, -0.44, -0.35, -0.26], "r²SCAN+rVV10": [-1.01, -0.53, -0.44, -0.35], "optB88-vdW": [-1.03, -0.55, -0.46, -0.37], "RPBE": [-0.55, -0.06, 0.03, 0.12]}, "agreement": "The functionals disagree on the sign at 300 °C, where they differ by up to 0.49 eV, or 153% of its mean size."}, "H2": "none"}, "decomposition_in_the_gas": {"method": "Single points in Gaussian bases in our DFT code, on PBE0-D3(BJ) structures, for the single steps that a search with the learned potential OrbMol-v2 found likeliest. Saddles have transition-state theory's rates, and bonds that break without one a ceiling, from rejoining at every collision. The rates are for 10 Pa of the vapour in 100 Pa of N2, and are forward ones alone, so less is lost where the products rejoin. Surfaces, chains and routes of several steps aren't counted, and can be far faster. Against 5 measured rates of silanes' and aluminium alkyls' eliminations at high pressure, the rates were off by a mean factor of 18.1 in ωB97M-V, 19.8 in PBE0-D3(BJ) and 86.0 in r²SCAN-D4. As free-energy barriers, in ωB97M-V, 8 differences between them of over 0.2 eV (0.68 on average) were 29% off, and 100% had the right sign. So ωB97M-V missed our pass mark (tenfold, with differences under 50% off and 85% right in sign). No transition metal's rate was checked, nor the slowing at low pressure. These rates aren't in the simulation.", "MoOCl3": {"fastest_at_400_°C": "MoOCl3 → MoOCl2 + Cl", "doubts": ["Some of these results are doubtful; see the notes after them."], "log10 of a ceiling on the calculated channels' forward rate per second at 200, 300 and 400 °C": {"ωB97M-V": [-18.6, -13.0, -9.1], "PBE0-D3(BJ)": [-19.8, -13.9, -9.9], "r²SCAN-D4": [-22.2, -15.8, -11.4], "ωB97M(2)": [-19.8, -13.9, -9.8], "CCSD(T)": [-18.5, -12.8, -9.0]}, "notes_on_the_results": {"doubts": ["The splitting of Mo2O2Cl6 isn't counted as decomposition. In ωB97M-V, 31.3% of the formula units in 10 Pa are single MoOCl3 at 100 °C, and 100% at 400 °C. The total lacks their reactions with each other, and the oligomers' own channels."]}}, "HI": {"fastest_at_400_°C": "HI → H + I", "log10 of a ceiling on the calculated channels' forward rate per second at 200, 300 and 400 °C": {"ωB97M-V": [-24.1, -18.8, -15.0], "PBE0-D3(BJ)": [-24.3, -18.9, -15.1], "r²SCAN-D4": [-24.6, -19.2, -15.3], "ωB97M(2)": [-24.9, -19.4, -15.6], "CCSD(T)": [-25.1, -19.6, -15.7]}}, "H2": {"fastest_at_400_°C": "H2 → 2 H", "log10 of a ceiling on the calculated channels' forward rate per second at 200, 300 and 400 °C": {"ωB97M-V": [-39.8, -31.6, -25.8], "PBE0-D3(BJ)": [-38.0, -30.1, -24.5], "r²SCAN-D4": [-39.4, -31.3, -25.6], "ωB97M(2)": [-39.8, -31.6, -25.8], "CCSD(T)": [-40.2, -31.9, -26.1]}}}}, "simulated_growth": {"about": "Simulated every 25 °C. Growth is the metal's atoms a nm² in the last cycle, and counts from 0.15. It's unlimited, as in chemical vapour deposition, if it's over 30 or if a dose of the precursor by itself still deposits over a quarter as much after 200 to 1,900 s of it, on the shared steps, which lack any traps or routes that this cycle's add. That deposit may then still be changing, by tenfold or more. What one reactant deposits otherwise is named at about that share, and etching is a net loss of the metal. Such rates assume an endless supply of gas. Self-limited growth needn't be saturated, since the cycle may clear the residues that stop a reactant by itself. A window is where growth is self-limited, the metal's share of the deposit is within 9 at.% of the film's, the precursor doesn't go on depositing with its residues, and no foreign solid is named. One is named only if it's favoured at the end of every dose (in unlimited growth, of the precursor's), among the elements and the incomplete set of compounds, nearly all binary, that were calculated. The face also has to hold over one atom a nm² of each of its foreign elements, even if only in whole ligands, so a solid may be favoured within a window too. Of several, the one that gains most for each of its atoms is named, though another may be more stable. Where the cycles swing, and no solid passes that test in all of them, one that passes it in over half of them is named. Wherever growth passed those tests as self-limited, up to five cycles were also run with the precursor's dose 100 times as long, and likewise with that of any co-reactant with Al or Zn. The precursor's part of a deposit is its metal, and that co-reactant's is all the rest. Unless that part was then under 4.5 atoms a nm², or under 7.5 times the usual growth, whole runs followed with the dose 10 and 100 times as long, and one that swings gives its mean. A rise from one length to the next is steep if each usual dose's length adds over 0.15 atoms a nm², and over a quarter of the usual growth. Growth doesn't count as self-limited where that part passes 45 atoms a nm² (80 for the precursor on a metal, with a co-reactant of Si or B, or with one of Al or Zn where the precursor alone deposits under 0.15) with or after a steep rise, even if it then levels off. Where the hundredfold dose gave under 45, but over 13.5 and over 22.5 times the usual growth, a dose 1,000 times as long was run too, which counts only if its own rise is steep. All those runs start from the clean face, which a longer dose can poison sooner, so a rise can be missed. The amounts are given up to 400 °C, and not for the further runs. All four functionals put every checked deposition from a halide, a carbonyl or RuO4 too far uphill, by about half of its enthalpy's mean size, so a lack of growth, or etching, may be false even where they agree.", "doubt": "MoCl3 or MoCl4 or MoI4 or MoO2I2 or MoOCl2 or MoOI3 leaves as fast as its vapour pressure in the model allows at 50 °C in rev-vdW-DF2; 50 to 150 and 350 to 375 °C in optB88-vdW. That rate is an upper bound, and the pressure can be several powers of ten off, so any etching, onset or end of growth there is unsure. Up to 400 °C the film is etched as MoCl4 in only some functionals (375 to 400 °C in RPBE), so that may be their error. Near or below the simulated amounts of O*, DFT's layers rebuild the face or react, so their saturation is unsure, and a real face may go on reacting.", "rev-vdW-DF2": {"°C": [100, 150, 200, 250, 300, 350, 400], "Mo in a cycle": [0, 0.16, 0.14, 0.8, 0.91, 1.1, 1.0], "Mo from the precursor alone": [0, 0, 0.0059, 0.13, 0.14, 0.14, 0.18], "atoms a nm² in a cycle with longer doses of MoOCl3": {"225 °C": {"times as long": [1, 10, 100], "Mo": [0.57, 1.3, 4.7]}, "250 °C": {"times as long": [1, 10, 100], "Mo": [0.8, 1.7, 7.5]}, "275 °C": {"times as long": [1, 10, 100], "Mo": [0.88, 2.1, 11]}, "300 °C": {"times as long": [1, 10, 100], "Mo": [0.91, 2.5, 14]}, "325 °C": {"times as long": [1, 10, 100], "Mo": [0.97, 2.8, 16]}, "350 °C": {"times as long": [1, 10, 100], "Mo": [1.1, 3.1, 18]}, "375 °C": {"times as long": [1, 10, 100], "Mo": [1.1, 3.0, 18]}, "400 °C": {"times as long": [1, 10, 100], "Mo": [1.0, 3.2, 20]}}, "earlier_cycles_that_did_grow_where_the_last_doesn't,_if_ten_or_more": {"200 °C": 26}, "at_125_°C_where_the_cycles_give_no_growth": {"left_on_each_nm2": {"H*": 12, "I*": 7.2, "MoOI3*": 2.4, "O*": 1.8}, "most_limiting_step": "MoOI3* → MoOI3(g), in the dose and purge of MoOCl3. Its barrier on the bare face is 6.97 eV. Made ten times faster both ways, it raises the growth a few cycles later from 0.00017 to 0.066, the most of 16 tried that pile up no residue. Over the last 20 of 200 more cycles the mean growth is 0.066 with that haste, and 0.00017 without."}}, "r²SCAN+rVV10": {"outcomes": {"50 °C": "no growth of Mo", "75 °C": "no growth of Mo, with solid MoO2 favoured", "100 °C": "no growth of Mo", "125 °C": "no growth of Mo, with solid MoO2 favoured", "150 °C": "no growth of Mo, with solid MoI2 favoured", "175 to 425 °C": "no growth of Mo, with solid MoO2 favoured", "450 to 650 °C": "no growth of Mo"}, "°C": [100, 150, 200, 250, 300, 350, 400], "Mo in a cycle": [0, 0, 0, 0, 0, 0, 0], "Mo from the precursor alone": [0, 0, 0, 0, 0, 0, 0], "at_400_°C_where_the_cycles_give_no_growth": {"left_on_each_nm2": {"O*": 14, "I*": 7.1}, "most_limiting_step": "2 OH* → H2O* + O*, in the dose and purge of H2. Its barrier on the bare face is 0.61 eV. Made ten times faster both ways, it raises the growth a few cycles later from -1.1e-06 to 4e-05, the most of 27 tried that pile up no residue. Over the last 20 of 200 more cycles the mean growth is 4e-05 with that haste, and -1.1e-06 without."}}, "optB88-vdW": {"°C": [100, 150, 200, 250, 300, 350, 400], "Mo in a cycle": [0.016, 0.33, 0.14, 0.46, 0.5, 0.58, 0.51], "Mo from the precursor alone": [0, 0.0054, 0.0056, 0.067, 0.069, 0.081, 0.076], "atoms a nm² in a cycle with longer doses of MoOCl3": {"250 °C": {"times as long": [1, 10, 100], "Mo": [0.46, 1.1, 4.8]}, "275 °C": {"times as long": [1, 10, 100], "Mo": [0.46, 1.2, 6.3]}, "300 °C": {"times as long": [1, 10, 100], "Mo": [0.5, 1.4, 7.8]}, "325 °C": {"times as long": [1, 10, 100], "Mo": [0.56, 1.6, 9.2]}, "350 °C": {"times as long": [1, 10, 100], "Mo": [0.58, 1.7, 9.9]}, "375 °C": {"times as long": [1, 10, 100], "Mo": [0.5, 1.5, 9.1]}, "400 °C": {"times as long": [1, 10, 100], "Mo": [0.51, 1.3, 8.4]}}, "earlier_cycles_that_did_grow_where_the_last_doesn't,_if_ten_or_more": {"200 °C": 19}, "at_100_°C_where_the_cycles_give_no_growth": {"left_on_each_nm2": {"H*": 11, "I*": 7.2, "MoCl4*": 2.5, "MoOI3*": 0.69}, "most_limiting_step": "Cl* + HI* → HCl* + I*, in the dose and purge of HI. Its barrier on the bare face is 0.22 eV. Made ten times faster both ways, it raises the growth a few cycles later from 0.016 to 0.047, the most of 16 tried that pile up no residue. Over the last 20 of 200 more cycles the mean growth is 0.047 with that haste, and 0.016 without."}}, "RPBE": {"outcomes": {"50 to 100 °C": "no growth of Mo", "125 to 325 °C": "self-limited growth", "350 °C": "no growth of Mo", "375 to 650 °C": "etching"}, "°C": [100, 150, 200, 250, 300, 350, 400], "Mo in a cycle": [0.056, 0.26, 0.3, 0.42, 0, -1.6], "Mo from the precursor alone": [0, 0, 0, 0, 0, 0, -2.0], "at_100_°C_where_the_cycles_give_no_growth": {"left_on_each_nm2": {"I*": 7.1, "Cl*": 5.6, "H*": 2.3, "O*": 2.0}, "most_limiting_step": "Cl* + HI* → HCl* + I*, in the dose and purge of HI. Its barrier on the bare face is 0.24 eV. Made ten times faster both ways, it raises the growth a few cycles later from 0.056 to 0.089, the most of 12 tried that pile up no residue. Over the last 20 of 200 more cycles the mean growth is 0.089 with that haste, and 0.056 without."}}, "rev-vdW-DF2, if every adsorbate crowds every other": {"50 to 175 °C": "no growth of Mo", "200 to 225 °C": "self-limited growth", "250 to 450 °C": "unlimited growth", "475 to 650 °C": "self-limited growth"}, "rev-vdW-DF2, if a metal atom can join or leave the film with one halogen, as at a kink": {"50 to 125 °C": "no growth of Mo", "150 °C": "self-limited growth", "175 to 200 °C": "no growth of Mo", "225 to 400 °C": "self-limited growth", "425 to 525 °C": "unlimited growth", "550 to 625 °C": "self-limited growth", "650 °C": "etching"}}, "one_simulated_cycle": {"about": "Cycle 7 of rev-vdW-DF2's simulation at 300 °C, on each nm². Only the largest amounts are given.", "doses": [{"dose": "MoOCl3", "gases_given_off_less_taken_up": {"MoOCl3(g)": -48000, "MoO2Cl2(g)": 24000, "MoCl4(g)": 24000, "MoOCl4(g)": 0.71, "MoOCl2(g)": 0.012, "[MoOCl3]2(g)": -0.0052}, "left_after_its_purge": {"O*": 9.7, "I*": 7.1, "Cl*": 3.1}}, {"dose": "HI", "gases_given_off_less_taken_up": {"HI(g)": -11, "I2(g)": 5.3, "H2(g)": 3.8, "HCl(g)": 3.0, "I(g)": 0.008}, "left_after_its_purge": {"O*": 9.7, "I*": 7.1, "Cl*": 0.099}}, {"dose": "H2", "gases_given_off_less_taken_up": {}, "left_after_its_purge": {"O*": 9.7, "I*": 7.1, "Cl*": 0.099}}]}, "simulated_window_up_to_400_°C": {"rev-vdW-DF2": "150 to 175 and 225 to 400 °C", "r²SCAN+rVV10": "none", "rev-vdW-DF2, if every adsorbate crowds every other": "200 to 225 °C", "rev-vdW-DF2, if the steps whose tops weren't found have no barrier": "150 to 175 and 225 to 400 °C", "rev-vdW-DF2, if a metal atom can join or leave the film with one halogen, as at a kink": "150 and 225 to 400 °C"}}